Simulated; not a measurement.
{"formula": "YCl3·6H2O", "space_group": "P2/c", "property": "Bader charges", "method": {"name": "r²SCAN+rVV10, with Bader's analysis of the density", "program": "our DFT code", "known_error": "In our tests on over 100 crystals, our DFT code's and VASP's mean charges of an element differed by 0.01 e in the median, and by about 0.3 e at most, in perchlorates, where our DFT code's match a calculation with all the electrons."}, "notes": ["A Bader charge is not an oxidation state: in a salt it's usually smaller, and in an alloy it also counts how the atoms share the space.", "Our own script averages the atoms' charges, and gives any maximum of the density on a bond between two like atoms of a non-metal or metalloid to those atoms.", "The remaining notes are on the crystal's structure and ground state.", "In a crystal of molecules, the gap in r²SCAN+rVV10 was typically 35 to 45% narrower than by G₀W₀ in our tests."], "values": {"mean_charges_e": {"Y": 2.34, "O": -1.25, "H": 0.62, "Cl": -0.75}, "mean_basin_volumes_Å3": {"Y": 12.4, "O": 16.9, "H": 2.0, "Cl": 32.2}}, "structure": {"cell": {"a": 7.776, "b": 6.395, "c": 11.876, "beta": 127.18}, "sites": [["Y", "2e", 0, 0.1573, 0.25], ["O", "4g", 0.0531, 0.4222, 0.1398], ["O", "4g", 0.2654, 0.0517, 0.2227], ["O", "4g", 0.3315, 0.308, 0.4359], ["H", "4g", 0.0329, 0.4492, 0.8903], ["H", "4g", 0.1992, 0.4683, 0.1786], ["H", "4g", 0.2474, 0.0911, 0.1363], ["H", "4g", 0.3267, 0.0885, 0.7449], ["H", "4g", 0.37, 0.3437, 0.5285], ["H", "4g", 0.4647, 0.2537, 0.4557], ["Cl", "2f", 0.5, 0.621, 0.25], ["Cl", "4g", 0.2029, 0.163, 0.9441]], "relaxed_in": "r²SCAN+rVV10", "starting_structure": "a calculated one from the Materials Project"}, "ground_state": {"method": "r²SCAN+rVV10", "program": "our DFT code", "energy_above_hull_meV_per_atom": 0, "magnetic_order": "none"}, "run_times": {"this_property": ["Our DFT code, r²SCAN+rVV10 single point with Bader charges (44 atoms, 90 k-points): 21 s on 16 vCPUs (AMD EPYC)."]}}